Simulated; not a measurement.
{"formula": "MoS2", "space_group": "P6_3/mmc", "property": "point defect", "of": {"defect": "interstitial Mg"}, "method": {"name": "DD-RSH-CAM supercell at one k-point, with the atoms relaxed from where r²SCAN+rVV10 left them after a search in PBEsol, and corrected for its size, with r²SCAN+rVV10's changes of energy in a larger supercell of 114 atoms", "program": "VASP 6.6.1, with our DFT code for the band gap and the permittivities, and pydefect 0.10.1 for the correction", "known_error": "This sort of defect wasn't checked systematically, but donors' levels deeper than 0.1 eV were 0.4 eV from measured ones on average, and anion vacancies' 0.2 eV; those tests had no larger supercell and no relaxation in the hybrid. This method failed a later check on impurities of many sorts, though it would have passed without the cases in Ge. It missed 6 of 24 measured levels, and we allowed at most a fifth. With each missed one put at a band edge, it was off by 19% of the gap on average, and a guess of mid-gap by 28%. That leaves out 82 more, which it hadn't settled or hadn't been run for. Of the 17 in hosts other than Ge it missed 3, and was off by 14%, against that guess's 25%."}, "notes": ["Charges from +2 to 0 were calculated, in a supercell of 54 atoms whose images lie 9.5 Å apart. There, at one mean-value k-point, away from Γ, VASP relaxed nine defect structures with PBEsol, and then, with r²SCAN+rVV10, the best at each charge that the defect held. A relaxation stops, often at its first step in the second functional, once it is predicted to gain under 4 meV more in the first or 8 meV in the second, and that gain is counted. One that runs out of steps may have up to 50 meV left. The size correction (after Kumagai and Oba) uses a static permittivity of 5.8 to 14.8 by axis.", "Only its likeliest places were calculated, so a lower one may have been missed. Only the nearest neighbours are listed, so longer bonds may be left out."], "caution": "Some of these results are doubtful; see the notes after them.", "values": {"host_band_gap_eV": 1.47, "stable_charges": [2, 1, 0], "further_charges_may_be_stable": true, "transition_levels": [{"charges": "+2/+1", "above_valence_band_eV": null, "below_conduction_band_eV": null}, {"charges": "+1/0", "above_valence_band_eV": null, "below_conduction_band_eV": null}]}, "structure": {"cell": {"a": 3.173, "c": 12.435}, "sites": [["Mo", "2c", "1/3", "2/3", 0.25], ["S", "4f", "1/3", "2/3", 0.6249]], "relaxed_in": "r²SCAN+rVV10", "starting_structure": "a measured one from the Crystallography Open Database"}, "ground_state": {"method": "r²SCAN+rVV10", "program": "our DFT code", "energy_above_hull_meV_per_atom": 0, "magnetic_order": "none"}, "notes_on_the_results": {"notes": ["VASP then relaxed the perfect cell and three of the defect's structures in DD-RSH-CAM, on the same lattice but without dispersion forces. The perfect cell's atoms moved by up to 0.02 Å, which gained 0.23 eV, and the defect's structures were given the same moves beforehand. The valence-band top is the perfect cell's highest level, moved by r²SCAN's step from its k-point to the true top. The gap of 1.47 eV is DD-RSH-CAM's by our DFT code on r²SCAN's structure, less the 0.01 eV by which relaxing narrowed it at the cell's k-point. DD-RSH-CAM's share of exact exchange falls from 100% at short range to 8% at long range, which is the inverse of the crystal's electronic permittivity, and is half way between at 0.3 Å. Where a band edge is made of d levels whose shell isn't full, DD-RSH-CAM's gap can be far too wide: by 1 to 3 eV in the monoxides from MnO to NiO (Liu et al., 2020, J. Phys.: Condens. Matter 32, 015502). In our tests it is 0.7 eV too wide in TiO₂, whose shell is empty, and in LiCoO₂, whose cobalt has no moment, it is 6.5 eV where HSE06 gives 4.2.", "A carrier is widely spread in the hybrid. In so small a cell its exchange with itself and the size correction then make its level too deep, so that isn't settled.", "With r²SCAN+rVV10, VASP also relaxed the states that are stable or nearly so in a larger supercell, of 114 atoms whose images lie 13.8 Å apart, and corrected them likewise. That changed their energies by +0.26 eV at +2, +0.02 eV at +1 and −0.09 eV at 0. DD-RSH-CAM wasn't run in that cell, and its energies at those charges are given the same changes. A still larger cell might move a level by up to as much again, either way.", "As the Fermi level rises through the gap, the defect's charge goes from +2 to +1, then 0. (+2/+1) isn't settled, and came out 1.03 eV above the valence-band top and 0.44 eV below the conduction-band bottom. (+1/0) isn't settled, and came out 1.27 eV above the valence-band top and 0.21 eV below the conduction-band bottom. No negative state was found to be stable in the gap.", "Counting from the valence-band top, the study from r²SCAN+rVV10's energies, in HSE06's gap of 1.5 eV, has (+2/+1) at 1.17 eV; (+1/0) at 1.38 eV. That puts (+2/+1) 0.30 eV and (+1/0) 0.09 eV below HSE06's conduction-band bottom.", "At a charge of +2, it has 6 S at 2.49 Å. At a charge of +1, with one unpaired electron, it has 6 S at 2.49 Å. At a charge of 0, it has 6 S at 2.48 Å.", "The defect's own relaxation in DD-RSH-CAM gained 0.01 eV at +2, 0.01 eV at +1 and 0.01 eV at 0. At a charge of +1 and 0 a carrier has a wide orbital, which in so small a cell gains up to 0.16 eV too much by exchange with itself, so it may be bound that much less.", "The following capture's numbers are only for information, and aren't settled, since its level isn't. At a charge of +1 the defect can capture a hole from the valence-band top, which frees 1.03 eV. The atoms then move, by 0.7 amu^½ Å in mass-weighted distance, and give 0.02 eV to phonons, so the emission peaks at 1.01 eV. They relax too little within the cell for the phonons' energy to be told from noise, but by a classical estimate the band is 0.07 eV wide at half its height at 300 K. As it came, that energy is 36 meV, for a Huang–Rhys factor of 0.5, which is only for information. The two states' parabolas cross 13.9 eV up, which is the classical barrier to capture without light. Any error in DD-RSH-CAM's gap passes into these energies.", "No run was made at a negative charge, since the search stops where PBEsol shows no level of the defect's own for more electrons, so such a state isn't ruled out.", "The functionals r²SCAN+rVV10, HSE06 and DD-RSH-CAM agree that this defect can turn positive (a donor level), and that it is stable at a charge of +2, +1 and 0. A level counts here however deep it is, and needn't dope the crystal. Further charges may be stable in each. No level has a value in two of them. These results aren't independent: each hybrid starts from r²SCAN+rVV10's structures and spins and tries no other charge, and r²SCAN+rVV10 takes HSE06's band edges.", "Across a series of dopants between the atoms in this crystal, r²SCAN+rVV10 and HSE06 mostly agree on the trend of the levels that both give as values. Among 18 dopants, 64 pairs of those levels have the same charges and lie at least 5% of the gap apart in some functional, and both put 55 of these pairs in the same order. That leaves out any level that one of them doesn't settle, on which they may agree less. On whether a dopant can turn positive, negative, both or neither anywhere in the gap, they agree for 22 of the 23 whose stable charges both give. DD-RSH-CAM has too few of those levels to be compared.", "The remaining notes are on the crystal's structure and ground state.", "At its size, the gap in r²SCAN+rVV10 is typically 20 to 40% too narrow, by our tests, and can be under half the real one."]}, "run_times": {"this_property": ["Our DFT code, r²SCAN DFPT permittivity and Born charges with their ground state (6 atoms, 243 k-points, further k-points of its own for the field's response): 32 s on 4 vCPUs (Intel Xeon).", "Our DFT code, RPA@r²SCAN dielectric matrix at one q-point with its ground state (6 atoms, 9 k-points, 973 empty bands, 150 eV screening cutoff): 5 s on 16 vCPUs (AMD EPYC).", "Our DFT code, DD-RSH-CAM single point (6 atoms, 243 k-points): 16 s on 16 vCPUs (AMD EPYC).", "Our DFT code, DD-RSH-CAM's screened stand-in single point with band energies (6 atoms, 243 k-points, bands at 4 k-points): 43 s on 16 vCPUs (AMD EPYC).", "Our DFT code, r²SCAN single point, 2 runs (6 atoms): 4 s (98 k-points) and 9 s (432 k-points) on 4 vCPUs (Intel Xeon).", "Our DFT code, r²SCAN single point with band energies, 4 runs (6 atoms): from 7 s (98 k-points, bands at 8 k-points) to 11 s (98 k-points, bands at 79 k-points) on 4 vCPUs (Intel Xeon), summing to 34 s.", "Our DFT code, HSE06 single point with band energies (6 atoms, 243 k-points, bands at 4 k-points): 47 s on 16 vCPUs (Intel Xeon).", "Our DFT code, r²SCAN DFPT Γ-point phonons, permittivity and Born charges with their ground state (6 atoms, 243 k-points, further k-points of its own for the field's response): 12 s on 16 vCPUs (Intel Xeon).", "pydefect, finite-size charge corrections, 13 runs: 2 to 3 s each on 4 vCPUs (AMD EPYC), summing to 27 s.", "Its runs, timed or not, include those on the perfect crystal, and the semilocal search for the defect's structures."]}}